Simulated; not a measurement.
{"formula": "Ca2N2Se", "space_group": "P-1", "property": "relaxed structure and formation energy", "method": {"name": "r²SCAN", "program": "dft", "known_error": "On compounds other than oxides and halides in our tests, it missed measured formation enthalpies by 0.06 eV per atom and volumes by 1.6% on average. Its competing phases and elements may have used one too. Put on one zero, their energies agreed within 0.13 meV per atom in nine of ten, but about one magnetic run in fifty ended in another state."}, "notes": ["The hull is built from a list of measured and predicted phases of these elements, in the same method. Most of those were relaxed by a learned potential and then loosely by DFT, which in a few left the potential's cell as it was.", "A label such as Ca1 counts that element's sites, in the structure's order.", "The formation energy is relative to fcc Ca, N₂ molecules and trigonal Se.", "Our list of phases has no other structure of this formula, so none was compared.", "Its gap is called direct or indirect in the zone of the magnetic cell, which is twice as large as the crystal's primitive cell and folds its bands.", "Where the moments lie on non-metals, the gap in r²SCAN can be far narrower than a hybrid functional's.", "r²SCAN can choose the wrong magnetic order, or give one to a crystal that really has none."], "structure": {"cell": {"a": 4.012, "b": 6.845, "c": 7.146, "alpha": 78.82, "beta": 88.46, "gamma": 74.44}, "sites": [["Ca", "2i", 0.0577, 0.2789, 0.3682], ["Ca", "2i", 0.3272, 0.7374, 0.1178], ["N", "2i", 0.136, 0.4557, 0.9638], ["N", "2i", 0.4039, 0.5042, 0.4296], ["Se", "2i", 0.2886, 0.0021, 0.7418]], "relaxed_in": "r²SCAN", "before_relaxation": {"source": "a calculated one from the Alexandria database", "space_group": "C2/c", "cell": {"a": 13.356, "b": 4.032, "c": 7.166, "beta": 101.87}, "sites": [["Ca", "8f", 0.1351, 0.2032, 0.1272], ["N", "8f", 0.2343, 0.3613, 0.5481], ["Se", "4e", 0, 0.7172, 0.25]]}}, "values": {"formation_energy_eV_per_atom": -1.273, "energy_above_hull_meV_per_atom": 45, "cohesive_energy_eV_per_atom": 4.53, "band_gap_eV": 0.76, "gap_is_direct": false, "least_direct_gap_eV": 0.85, "density_g_per_cm3": 3.35, "volume_Å3_per_atom": 18.54, "magnetic_order": "antiferromagnetic", "kind_of_order_is_decided_in_this_method": true, "net_moment_μB_per_formula_unit": 0.0, "dimensions_of_bonding": 3, "is_polar": false, "nearest_neighbours_Å": {"N–N": 1.25, "Ca–N": 2.33, "Ca–Se": 2.89}, "neighbours": {"Ca1": "5 N at 2.44 to 2.95 Å and 3 Se (1 at 2.89, 1 at 2.97 and 1 at 2.99 Å) [1 more N at 3.42 Å]", "Ca2": "4 N at 2.33 to 2.69 Å and 3 Se (1 at 2.91, 1 at 2.92 and 1 at 2.97 Å)", "N1": "1 N at 1.25 Å and 5 Ca (1 at 2.33 and 4 at 2.68 to 2.95 Å)", "N2": "1 N at 1.27 Å and 4 Ca at 2.44 to 2.74 Å", "Se": "6 Ca at 2.89 to 2.99 Å"}, "shortest_distances_of_other_pairs_Å": {"Ca–Ca": 3.71}, "lowest_mixture_of_other_formulas": [{"formula": "CaN2", "space_group": "I4/mmm", "share_of_atoms": 0.6, "formation_energy_eV_per_atom": -0.648, "structure_is_from": "the Materials Project"}, {"formula": "CaSe", "space_group": "Fm-3m", "share_of_atoms": 0.4, "formation_energy_eV_per_atom": -2.324, "structure_is_from": "the Materials Project"}], "energy_above_that_mixture_meV_per_atom": 45}, "notes_on_the_results": {"notes": ["DFT reaches this structure both by itself and after a learned potential has taken the relaxation's first steps. No distortion of lower symmetry was looked for, except any that an order of spins or orbitals brings, so the crystal may be unstable against one.", "The crystal's relaxation began in space group C2/c with 10 atoms in the primitive cell, and didn't keep that symmetry.", "Through its 5 N and 3 Se, Ca1 shares faces with 2 Ca, edges with 11 Ca, and corners with 4 Ca. Through its 4 N and 3 Se, Ca2 shares faces with 2 Ca, edges with 10 Ca, and corners with 4 Ca."]}, "run_times": {"relaxation_and_ground_state": ["The learned potential PET-MAD, first guess at the structure, which DFT may not use (10 atoms): 18 s on 4 vCPUs (AMD EPYC).", "r²SCAN single point, 7 runs (10 atoms): from 7 s (80 k-points, light settings) to 17 s (80 k-points, spin-polarised, light settings) on 4 vCPUs (AMD EPYC), summing to 91 s.", "r²SCAN single point, 17 runs (spin-polarised): from 9 s (20 atoms, 40 k-points, light settings) to 36 s (20 atoms, 240 k-points) on 16 vCPUs, summing to 4.5 min.", "r²SCAN relaxation, 8 runs: from 9 s (10 atoms, 108 k-points, spin-polarised, 2 steps) to 70 s (20 atoms, 240 k-points, spin-polarised, 11 steps) on 16 vCPUs, summing to 4.2 min.", "r²SCAN single point with band energies, 3 runs (20 atoms, 120 k-points, spin-polarised): from 38 s (bands at 46 k-points) to 68 s (bands at 204 k-points) on 16 vCPUs (AMD EPYC), summing to 2.5 min.", "Together these used 3.1 vCPU-hours."]}}